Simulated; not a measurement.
{"formula": "ZrW2O8", "space_group": "P2_13", "property": "the gap in a hybrid made for molecules, with unscreened exchange at long range", "method": {"name": "a long-range corrected hybrid, starting from the crystal as relaxed in r²SCAN", "program": "dft", "settings": {"hybrid": "LC-wPBE"}, "run_in": "LC-ωPBE", "as_run": ["The DFT code calculated the crystal as relaxed in r²SCAN, with no atom moved, in LC-ωPBE, which has no exact exchange at short range and 100% at long range, on PBE."], "in_general": "CAM-B3LYP (Yanai et al., 2004) and LC-ωPBE (Vydrov and Scuseria, 2006) lack a crystal's screening. Spin–orbit coupling and zero-point motion are left out. Allowing for those, in our tests CAM-B3LYP's gaps were 1 to 3 eV too wide in semiconductors and main-group oxides, and LC-ωPBE's 4 to 5, reaching 5 and 7 with partly filled d shells. CAM-B3LYP was within about 1 eV in alkali halides and alkaline-earth fluorides. The DFT code gives the levels and the moments. Our own scripts find the band edges, taking levels between the k-mesh's points from a like hybrid of shorter range."}, "notes": ["The DFT code calculated the crystal as relaxed in r²SCAN, with no atom moved, in LC-ωPBE, which has no exact exchange at short range and 100% at long range, on PBE."], "values": {"band_gap_by_LC-ωPBE_in_eV": 10.74}, "structure": {"cell": {"a": 9.21}, "sites": [["Zr", "4a", 0.2516, 0.2516, 0.2516], ["W", "4a", 0.5914, 0.5914, 0.5914], ["W", "4a", 0.8497, 0.8497, 0.8497], ["O", "4a", 0.484, 0.484, 0.484], ["O", "4a", 0.7409, 0.7409, 0.7409], ["O", "12b", 0.036, 0.8064, 0.8166], ["O", "12b", 0.0442, 0.3036, 0.188]], "relaxed_in": "r²SCAN", "starting_structure": "a measured one from the Crystallography Open Database"}, "notes_on_the_results": {"notes": ["Band gap (LC-ωPBE): 10.74 eV, indirect, from R to a point near k = (0.43, 0, 0). The least direct gap is 10.82 eV, at a point near k = (0.43, 0, 0). r²SCAN's own gap is 4.16 eV, and its least direct gap is 4.24 eV. Here k is in the reciprocal axes of the conventional cell."]}, "run_times": {"this_calculation": ["LC-ωPBE single point (44 atoms, 2×2×2 k-mesh): 3.8 min on 16 vCPUs (AMD EPYC).", "The DFT code, double-range-separated hybrid single point with band energies (44 atoms, 2×2×2 k-mesh, bands at 1 k-point): 3.2 min on 16 vCPUs (AMD EPYC).", "Together these used 1.9 vCPU-hours."]}}